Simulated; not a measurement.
{"formula": "Mg4ZrRh5", "space_group": "P4/mmm", "property": "orbital make-up of the electronic states", "method": {"name": "r²SCAN, with Löwdin's projections of the states", "program": "our DFT code", "known_error": "In our tests on 61 crystals, our DFT code and VASP agreed within 0.05 eV on a centre and 1 point on a share nine times in ten, but another choice of orbitals often changes a share by 10 to 60% of itself, and typically moves a centre by 0.1 eV, or by 0.3 for an early metal's d and 0.7 for a metal's p."}, "notes": ["Our DFT code projects the states on free atoms' orbitals, made orthogonal by Löwdin's method, and our own script averages over energy, so counts and shares are approximate.", "A shell's centre is the mean energy of the middle 80% of its filled states, over all its element's atoms, and its marks are the means around their 10% and 90% points. Its count includes its share of the bonds, so a formally empty shell has one too.", "Energies are from the Fermi level, and states are counted down to −12 eV, or −17 for Zr 4d. A shell may have gaps between its marks, so its centre is a mean and needn't be a level. Weight in a distant band can pull a mark far out, and the centre too.", "Densities of states are of both spins, and are converged to about 5%, except beside narrow peaks and in dips. Those at the Fermi level are averaged over about 0.1 eV, so beside a steep edge they take in its tail.", "The rest of the states lies in shells that aren't named, such as most elements' outer s, or in no orbital, as between the atoms. Most metals' empty p shells aren't projected on, so their neighbours' counts and shares take in part of that weight."], "structure": {"cell": {"a": 3.169, "c": 15.369}, "sites": [["Mg", "2g", 0, 0, 0.2091], ["Mg", "2g", 0, 0, 0.4021], ["Zr", "1a", 0, 0, 0], ["Rh", "1d", 0.5, 0.5, 0.5], ["Rh", "2h", 0.5, 0.5, 0.1022], ["Rh", "2h", 0.5, 0.5, 0.3025]], "relaxed_in": "r²SCAN", "starting_structure": "a calculated one from the Alexandria database"}, "values": {"filled_shells": {"Zr 4d": {"electrons_per_atom": 2.9, "centre_eV": -3.14, "lower_mark_eV": -4.6, "upper_mark_eV": -0.9}, "Rh 4d": {"electrons_per_atom": 8.7, "centre_eV": -2.11, "lower_mark_eV": -3.8, "upper_mark_eV": -0.7}}, "states_at_the_fermi_level_per_eV_per_atom": 0.39, "mean_states_per_eV_per_atom_in_ranges_from_the_fermi_level": {"−1.5 to 0 eV": 1.13, "−0.3 to 0 eV": 0.46, "0 to 0.3 eV": 0.35, "0 to 1.5 eV": 0.37}, "shares_at_the_fermi_level_percent": {"Rh 4d": 61, "Zr 4d": 7, "the rest": 31}, "states_at_the_fermi_level_per_eV_per_atom_of_its_element": {"Zr 4d": 0.29, "Rh 4d": 0.47}}, "ground_state": {"method": "r²SCAN", "program": "our DFT code", "energy_above_hull_meV_per_atom": 52, "magnetic_order": "none"}, "notes_on_the_results": {"notes": ["Within 1.5 eV of the Fermi level the density of states, per eV and atom and averaged over about 0.1 eV, is highest (1.60) at −0.90 eV. Within 1.5 eV of the Fermi level it is lowest (0.28) at +0.85 eV."]}, "run_times": {"this_property": ["Our DFT code, r²SCAN single point with density of states (10 atoms, 363 k-points, 2,205-point k-mesh for the density of states): 15 s on 16 vCPUs (AMD EPYC)."]}}